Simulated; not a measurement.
{"formula": "CuZn", "space_group": "Pm-3m", "property": "relaxed structure and ground state", "method": {"name": "vdW-DF2", "program": "VASP 6.6.1", "in_general": "The crystal is relaxed with density functional theory in VASP, a plane-wave PAW code, using vdW-DF2, a nonlocal van der Waals functional, with spin. DFT starts from a learned potential's guess (PET-MAD or PET-OMat) where that lies near the starting structure, and from the starting structure too where the guess goes far. A few collinear magnetic orders are tried wherever a moment survives, and the relaxation keeps the starting symmetry unless such an order lowers it. All this is at 0 K, for perfectly ordered crystals, without zero-point energy, spin–orbit coupling or a Hubbard U. VASP gives the energies, forces and stresses, and our own optimiser moves the atoms and the cell, with the stress corrected for the finite cutoff."}, "values": {"volume_Å3_per_atom": 14.46, "density_g_per_cm3": 7.4, "formation_energy_eV_per_atom": -0.021, "band_gap_eV": 0.0, "magnetic_order": "none"}, "structure": {"cell": {"a": 3.07}, "sites": [["Cu", "1a", 0, 0, 0], ["Zn", "1b", 0.5, 0.5, 0.5]], "relaxed_in": "vdW-DF2", "starting_structure": "a measured one from the Crystallography Open Database", "before_relaxation": {"space_group": "Pm-3m", "cell": {"a": 2.945}, "sites": [["Cu", "1a", 0, 0, 0], ["Zn", "1b", 0.5, 0.5, 0.5]]}}, "measured": ["Measured at an unlisted temperature: a = 2.945 Å (Wyckoff, Crystal Structures, volume 1, 1963; COD 9008814). The relaxed volume is 13.3% larger."], "notes_on_the_results": {"notes": ["Relaxed CuZn: space group Pm-3m, 2 atoms in the primitive cell, 14.46 Å³ per atom, 7.40 g/cm³", "Neighbours: Cu has 8 Zn at 2.66 Å and 6 Cu at 3.07 Å. Zn has 8 Cu at 2.66 Å and 6 Zn at 3.07 Å.", "Formation energy: −0.021 eV per atom, from fcc Cu (space group Fm-3m) and hcp Zn (space group P6_3/mmc).", "Magnetism: no moments. No lower state came from starting with parallel spins.", "Band gap (vdW-DF2): none, so it is a metal. The density of states at the Fermi level, averaged over about 0.1 eV, is 0.26 per eV per atom."]}, "run_times": {"this_calculation": ["VASP, vdW-DF2 single point, 3 runs (2 atoms, light settings): from 10 s (256 k-points, spin-polarised) to 14 s (1,372 k-points, spin-polarised) on 16 vCPUs, summing to 34 s.", "The learned potential PET-OMat, finite-difference Hessian to precondition DFT's relaxation, 2 runs (2 atoms): 9 to 10 s each on 4 vCPUs (Intel Xeon).", "VASP, vdW-DF2 relaxation, 2 runs (2 atoms): 34 s (3,456 k-points, 3 steps) and 47 s (13×13×13 k-mesh, 4 steps) on 16 vCPUs.", "VASP, vdW-DF2 single point with band energies (2 atoms, 1,458 k-points, bands at 140 k-points): 24 s on 16 vCPUs (AMD EPYC).", "Together these used 38 vCPU-minutes."]}}